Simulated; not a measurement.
{"formula": "MgCd4Te5", "space_group": "I-4m2", "property": "surface energy and band edges", "of": {"face": "(1 1 10)", "termination": "MgCd4Te5, with MgCd4Te5 at 2.30 Å beneath it as cut"}, "method": {"name": "r²SCAN+rVV10 on a slab, with HSE06 for the band edges that are marked so", "program": "dft", "known_error": "In our tests on ten faces, ionisation energies were on average 0.4 eV off in HSE06 and 0.8 in r²SCAN, and up to 1.1 and 1.7 too low (MgO), and seven faces' affinities 0.3 and 0.4 eV off on average, and up to 0.9 and 1.2; the surface energy is untested."}, "notes": ["The cut breaks 5.3 Cd–Te (2.82 to 2.83 Å) and 1.3 Mg–Te (2.79 Å) bonds per nm², for the two new faces together.", "The slab is bare and stoichiometric. A learned potential (PET-OMat) chose its cut and starting positions, from which r²SCAN+rVV10 relaxed it, with its middle held. A reconstruction may have been missed.", "The remaining notes are on the crystal's structure and ground state.", "The gap in r²SCAN+rVV10 is typically 20 to 30% too narrow, by our tests.", "With spin–orbit coupling a gap in r²SCAN+rVV10 is usually too narrow, so it needn't be nearer the real one than the gap without."], "structure": {"cell": {"a": 4.602, "c": 32.477}, "sites": [["Mg", "2a", 0, 0, 0], ["Cd", "4e", 0, 0, 0.1997], ["Cd", "4e", 0, 0, 0.4009], ["Te", "2c", 0, 0.5, 0.25], ["Te", "4f", 0, 0.5, 0.0484], ["Te", "4f", 0, 0.5, 0.6494]], "relaxed_in": "r²SCAN+rVV10", "starting_structure": "a calculated one, made by putting other elements into a structure from the Materials Project or the Crystallography Open Database and relaxing it with the learned potential PET-OMat", "slab": {"atoms": 80, "thickness_A": 18.4, "surface_cell": {"a": 6.51, "b": 22.99, "gamma": 90.0}}}, "values": {"surface_energy_J_per_m2": 0.39, "ionisation_energy_eV": 5.63, "electron_affinity_eV": 4.15, "ionisation_energy_hse06_eV": 5.85, "electron_affinity_hse06_eV": 3.99, "gap_at_face_eV": 1.47, "tensile_surface_stress_averaged_over_directions_N_per_m": 0.2, "outer_atoms_move_out_from_slab_middle_A": {"Te": 0.21, "Cd": -0.6, "Mg": -0.56}}, "ground_state": {"method": "r²SCAN+rVV10", "program": "dft", "energy_above_hull_meV_per_atom": 1, "magnetic_order": "none"}, "notes_on_the_results": {"notes": ["The values leave out spin–orbit coupling, which takes the crystal's gap from 1.47 to 1.22 eV, and can move both band edges."]}, "run_times": {"this_property": ["The learned potential PET-OMat, first guess at the structure, which DFT may not use (10 atoms): 7 s on 4 vCPUs (Intel Xeon).", "The learned potential PET-OMat, screening and relaxations of candidate slabs, 4 runs (at most 128 atoms): from 29 s (1 face) to 4.8 min (14 faces) on 16 vCPUs (Intel Xeon), summing to 6.8 min.", "r²SCAN+rVV10 relaxation in a fixed cell, 2 runs (cell with vacuum): 51 s (20 atoms, 9 k-points, 5 steps) and 3.4 min (50 atoms, 3 k-points, 4 steps) on 4 vCPUs (Intel Xeon 6975P-C).", "r²SCAN+rVV10 relaxation in a fixed cell (50 atoms, 4 k-points, cell with vacuum, 4 steps): 5 s on one H100 GPU.", "r²SCAN+rVV10 single point, 6 runs: from 13 s (10 atoms, 44 k-points) to 2.8 min (50 atoms, 5 k-points, cell with vacuum) on 4 vCPUs, summing to 7.2 min.", "r²SCAN+rVV10 relaxation in a fixed cell, 3 runs (cell with vacuum, 5 steps): from 55 s (40 atoms, 9 k-points) to 2.4 min (80 atoms, 3 k-points) on 16 vCPUs (Intel Xeon), summing to 4.3 min.", "r²SCAN+rVV10 relaxation in a fixed cell (20 atoms, 9 k-points, cell with vacuum, 6 steps): 1.9 min on 4 vCPUs (AMD EPYC 7R43).", "r²SCAN+rVV10 relaxation in a fixed cell (80 atoms, 4 k-points, cell with vacuum, 5 steps): 7 s on one H100 GPU.", "r²SCAN+rVV10 single point, 9 runs (cell with vacuum): from 11 s (50 atoms, 2 k-points) to 8.5 min (50 atoms, 48 k-points) on 16 vCPUs, summing to 19 min.", "r²SCAN+rVV10 single point, 6 runs: from 26 s (20 atoms, 4 k-points, cell with vacuum) to 5.0 min (10 atoms, 720 k-points) on 4 vCPUs (Intel Xeon), summing to 9.3 min.", "r²SCAN+rVV10 single point, 2 runs (cell with vacuum): 5 s (50 atoms, 10 k-points) and 5 s (80 atoms, 5 k-points) on one H100 GPU.", "r²SCAN+rVV10 single point with band energies, 3 runs (cell with vacuum): from 31 s (40 atoms, 16 k-points, bands at 13 k-points) to 3.4 min (80 atoms, 4 k-points, bands at 10 k-points) on 16 vCPUs, summing to 5.6 min.", "r²SCAN+rVV10 single point with band energies, 2 runs (10 atoms, bands at 1 k-point): 7 s (25 k-points) and 14 s (49 k-points) on 4 vCPUs (Intel Xeon).", "r²SCAN+rVV10 single point with band energies (80 atoms, 5 k-points, bands at 13 k-points, cell with vacuum): 10 s on one H100 GPU.", "HSE06 single point (10 atoms, 49 k-points): 13 s on 16 vCPUs (AMD EPYC).", "HSE06 single point, 4 runs (cell with vacuum): from 41 s (20 atoms, 4 k-points) to 3.9 min (50 atoms, 3 k-points) on 16 vCPUs, summing to 6.6 min.", "Together these used 13 vCPU-hours and 32 s of an H100.", "These runs were for 6 cuts of its faces together."]}}